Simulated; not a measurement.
{"formula": "RbCuCl3", "space_group": "C2/c", "property": "magnetic ground state among collinear orders", "method": {"name": "r²SCAN+U (U = 3 eV on Cu)", "program": "dft", "known_error": "It can choose the wrong order, or give one to a crystal that really has none, and on three antiferromagnets of divalent Cu in our tests, r²SCAN with a U made the strongest coupling 1.3 to 1.9 times the measured one. Its competing phases and elements may have used any of our builds. Put on one zero, their energies agreed within 0.13 meV per atom in nine of ten, but about one magnetic run in fifty ended in another state."}, "notes": ["The moments are spins alone, and a site's is that within a sphere whose radius is about 0.4 of its atom's shortest bond.", "A label such as Cu2 counts that element's sites, in the structure's order.", "A measured crystal that otherwise matches it is reported with a distortion to a lower symmetry, which the calculated one lacks.", "In our tests on five chlorides and bromides, the gap in r²SCAN with a U was up to 1.5 eV too narrow."], "caution": "Some of these results are doubtful; see the notes after them.", "structure": {"cell": {"a": 12.107, "b": 6.933, "c": 12.351, "beta": 91.77}, "sites": [["Rb", "8f", 0.1666, 0.4769, 0.3726], ["Cu", "4a", 0, 0, 0], ["Cu", "4e", 0, 0.9528, 0.25], ["Cl", "8f", 0.0734, 0.1948, 0.1402], ["Cl", "8f", 0.084, 0.2771, 0.6468], ["Cl", "8f", 0.162, 0.0198, 0.9106]], "relaxed_in": "r²SCAN+U (U = 3 eV on Cu)", "starting_structure": "a measured one from the Crystallography Open Database"}, "values": {"magnetic_order": "antiferromagnetic", "kind_of_order_is_decided_in_this_method": true, "net_moment_μB_per_formula_unit": 0.0, "site_moments_μB": {"Cu2": [0.59, -0.59], "Cu1": [0.59, -0.59], "Cl1": [0.15, -0.15], "Cl2": [0.09, -0.09], "Cl3": [0.08, -0.08]}, "list_of_orders": [{"order": "the ground state's order (spins opposed in none of the Cu1–Cu2 pairs at 3.11 Å, all of the Cu2–Cu2 pairs at 6.95 Å and half at 6.98 Å)", "energy_meV_per_magnetic_atom": -3.8}, {"order": "spins opposed in none of the Cu1–Cu2 pairs at 3.11 Å, none of the Cu2–Cu2 pairs at 6.95 Å and all at 6.98 Å", "energy_meV_per_magnetic_atom": -3.4}, {"order": "spins opposed in half of the Cu1–Cu2 pairs at 3.11 Å, all of the Cu2–Cu2 pairs at 6.95 Å and half at 6.98 Å", "energy_meV_per_magnetic_atom": 0.0}, {"order": "parallel spins", "energy_meV_per_magnetic_atom": 0}, {"order": "spins opposed in all of the Cu1–Cu2 pairs at 3.11 Å, none of the Cu2–Cu2 pairs at 6.95 Å and none at 6.98 Å", "energy_meV_per_magnetic_atom": 4.3}]}, "measured": ["The measured magnetic order is antiferromagnetic, in an incommensurate helical pattern close to the 120° structure, by neutron diffraction, on a powder, at low temperature, for the crystal whose published structure has space group C2 (quoted by Maruyama et al., arXiv:cond-mat/0010388, 2000).", "A real order can be non-collinear, or repeat over a longer distance than any of the few arrangements that are calculated."], "ground_state": {"method": "r²SCAN+U", "program": "dft", "energy_above_hull_meV_per_atom": 0}, "notes_on_the_results": {"notes": ["By their coarse meshes of k-points, the list's energies can be several meV off.", "The crystal's relaxation began in space group C2 with 20 atoms in the primitive cell, and ended within 0.03 Å of the higher symmetry of space group C2/c.", "Spins are parallel out to 6.21 Å, and opposed in all of the Cu1–Cu1 pairs at 6.93 Å and in all of the Cu2–Cu2 pairs at 6.93 Å. The spins form alternating (110) layers, 6.0 Å apart.", "This is the lowest state found from 11 collinear starts. The list's distances and energies, per Cu, are from rougher runs with fewer k-points, on the structure relaxed from parallel spins. With the two compared states relaxed and with the full k-points, this state lies 3.9 meV per Cu below parallel spins. The list leaves out further states, from +1.7 up.", "The electrons with a U may settle in several states, and this is the lowest that a search found in this cell."]}}